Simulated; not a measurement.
{"molecule": "SiEt(NMe2)", "what": "The cross section and rate for the ionisation of (dimethylamido)(ethyl)silicon by electrons, with its polarisability, in the gas", "formula": "C4H11NSi", "ligands": {"Et": "ethyl", "NMe2": "dimethylamido"}, "about": "Each species is calculated as one molecule in vacuum, in its lowest form found. Molecules are chosen to fill series, and some have never been made.", "series": ["The ions of MEt(NMe2), in the gas", "The ions of Si(NMe2)X, in the gas", "The ions of SiEtX, in the gas", "The ions of SiEt₂₋ₙ(NMe2)ₙ, in the gas", "The ions of SiEt(NMe2)ₙ, in the gas"], "method": {"structure": "The lowest form found of the neutral, a singlet, from starts that the learned potential OrbMol-v2 proposed. It was relaxed in ωB97X-D3(BJ), in PySCF.", "cross_section": "The binary-encounter-Bethe (BEB) model of Kim and Rudd (Phys. Rev. A 50, 3954), a formula with no fitted constant, on the binding and kinetic energies of Hartree–Fock orbitals from PySCF 2.15.1. Those are in def2-TZVP. The level with the largest share (96%) of the orbital that ωB97X-D3(BJ)'s ion lacks is moved to ωB97M-V's vertical ionisation energy, as is any that lies above that, and the others keep Hartree–Fock's energies, which are often too deep. The rates depend strongly on those levels, so they're rougher than the peak. It's the total over all the ions that a collision gives, but leaves out excitation followed by autoionisation. Orbitals of like energies are listed together. Atoms beyond Ne have that basis uncontracted, and SBKJC core potentials, after Huo and Kim (Chem. Phys. Lett. 319, 576). Ionisation from those cores is left out.", "on_G₀W₀'s_levels": "The same sum, on ωB97X-D3(BJ)'s orbitals in that basis, with their binding energies from PySCF's G₀W₀ (density-fitted, by analytic continuation), and with no level moved. Each estimates a band of the photoelectron spectrum, without spin–orbit coupling, though beyond about 20 eV a real band often breaks up into satellites. Levels that DFT puts deeper than 40 eV only keep DFT's energies, and are marked so. A level's make-up is Löwdin's, in the free atoms' orbitals.", "dipole_and_polarisability": "ωB97M-V without its VV10 term, in PySCF, with all electrons in x2c-TZVPPall and diffuse functions. The polarisability is the electronic part alone, from the dipole in small static fields."}, "checks_against_measurements": ["On 13 measured peak cross sections of main-group molecules (etchants, CO2 and halides of Si, Ga, Ge and Sn), BEB on Hartree–Fock's levels is off by a mean of 1.54 Å² (20.6%), and it misses the limits that were set beforehand (20% in values, 50% in their differences, and 85% of those with the right sign). Its mean signed error is -9.8%, and its largest is 3.71 Å². Its differences between related molecules are 38% off, and 10 of the 11 that are clearly not zero have the right sign. On those 13, BEB on G₀W₀'s levels is off by 22.7%, and misses the limits too. On 7 more (alcohols, oxides of nitrogen and C2H2), which are too few to judge, the two are off by 12.5% and 20.6%, or 16.1% and 19.5% with a rough value for SiMe4.", "The rates, and the cross sections away from the peak, aren't checked.", "On 240 measured photoelectron bands up to 20 eV, of 50 small closed-shell molecules with no metal (matched in order), G₀W₀ is off by a mean of 0.24 eV (1.6%) and at most 1.0 eV, which passes the limit of 3% that was set beforehand. On 58 measured first bands of closed shells, many with heavy atoms, G₀W₀ is off by a mean of 0.15 eV (1.3%) and at most 0.5 eV, which passes the limit of 3% that was set beforehand. Radicals' aren't checked.", "On 16 measured polarisabilities (of hydrides, halides, three metallocenes and OsO4), ωB97M-V is off by a mean of 0.31 Å³ (3.6%), which passes the limit of 6% that was set beforehand, as do its trends. It had no case like this one, so this counts as unchecked."], "vertical_ionisation_energy_eV": {"ωB97M-V": 7.88, "PBE0-D3(BJ)": 7.68, "r²SCAN-D4": 7.57, "B2GP-PLYP-D3(BJ)": 7.75, "CCSD(T)": 7.89}, "Hartree–Fock_orbitals_[binding_eV,kinetic_eV,electrons]": [[8.2, 17.7, 2, "moved to the ionisation energy"], [10.1, 37.5, 2], [12.0, 32.2, 2], [13.2, 27.3, 2], [13.5, 32.5, 2], [14.2, 33.3, 2], [14.7, 28.2, 4], [16.2, 23.2, 4], [16.6, 34.1, 2], [17.1, 25.9, 2], [18.4, 29.8, 2], [22.5, 34.2, 2], [23.5, 35.4, 2], [26.0, 36.9, 2], [27.5, 33.6, 2], [32.8, 46.5, 2], [305.6, 435.9, 8], [423.3, 601.9, 2]], "BEB_cross_section_Å²": {"8 eV": 0.0396, "10 eV": 0.709, "12 eV": 1.53, "15 eV": 3.11, "20 eV": 6.72, "30 eV": 12.0, "50 eV": 16.1, "70 eV": 16.8, "100 eV": 16.2, "200 eV": 12.6, "500 eV": 7.27, "1000 eV": 4.38}, "its_peak": {"eV": 70, "Å²": 16.8}, "BEB_rate_coefficient_for_Maxwellian_electrons_m³_per_s": {"kT = 2 eV": {"value": 8.5e-16, "with_the_methods'_highest_and_lowest_ionisation_energies": [8.5e-16, 1e-15]}, "kT = 3 eV": {"value": 5.1e-15, "with_the_methods'_highest_and_lowest_ionisation_energies": [5e-15, 5.7e-15]}, "kT = 5 eV": {"value": 2.7e-14, "with_the_methods'_highest_and_lowest_ionisation_energies": [2.7e-14, 2.9e-14]}, "kT = 10 eV": {"value": 1.3e-13, "with_the_methods'_highest_and_lowest_ionisation_energies": [1.2e-13, 1.3e-13]}}, "on_G₀W₀'s_levels": {"G₀W₀_levels_[binding_eV,kinetic_eV,electrons,make-up]": [[8.1, 19.4, 2, "47% Si 3p, 27% Si 3s"], [9.3, 37.9, 2, "62% N 2p"], [11.2, 33.4, 2, "44% C 2p"], [12.5, 27.9, 2, "51% C 2p, 46% H 1s"], [12.7, 33.2, 2, "71% C 2p, 25% H 1s"], [13.4, 33.6, 2, "56% C 2p, 30% H 1s"], [13.7, 29.3, 2, "48% C 2p, 30% H 1s"], [14.1, 28.1, 2, "59% C 2p, 38% H 1s"], [15.1, 23.4, 4, "64% C 2p, 26% H 1s"], [15.5, 35.2, 2, "47% C 2p, 29% N 2p"], [15.8, 26.1, 2, "51% C 2p, 24% H 1s"], [16.8, 30.1, 2, "36% C 2p, 29% N 2p"], [20.1, 35.1, 2, "36% H 1s, 36% C 2s"], [20.9, 35.8, 2, "26% H 1s, 26% C 2s"], [23.1, 38.1, 2, "47% C 2s, 31% H 1s"], [23.9, 34.3, 2, "59% C 2s, 28% H 1s"], [27.9, 47.2, 2, "45% N 2s, 23% C 2s"], [279.7, 435.5, 8, "99% C 1s", "DFT's"], [392.3, 601.4, 2, "100% N 1s", "DFT's"]], "BEB_cross_section_Å²": {"10 eV": 0.67, "12 eV": 1.58, "15 eV": 3.52, "20 eV": 7.73, "30 eV": 13.6, "50 eV": 17.9, "70 eV": 18.6, "100 eV": 17.8, "200 eV": 13.7, "500 eV": 7.88, "1000 eV": 4.73}, "its_peak": {"eV": 68, "Å²": 18.6}, "BEB_rate_coefficient_for_Maxwellian_electrons_m³_per_s": {"kT = 2 eV": 8.6e-16, "kT = 3 eV": 5.5e-15, "kT = 5 eV": 3e-14, "kT = 10 eV": 1.4e-13}, "agreement": "Its first level, at 8.07 eV, is 2% above ωB97M-V's vertical ionisation energy. Its peak is 10% above that on Hartree–Fock's levels, and its rate at kT = 3 eV is 8% above theirs."}, "in_ωB97M-V": {"dipole_moment_D": 2.01, "mean_polarisability_Å³": 14.2}, "atoms_in_ωB97X-D3(BJ)_Å": "Si 0.000 0.000 0.000; C 1.009 1.756 2.009; C 1.296 0.405 1.343; H 1.020 2.576 1.272; H 0.011 1.767 2.477; H 1.745 2.003 2.791; H 1.304 -0.402 2.099; H 2.306 0.406 0.891; C 1.674 -2.326 -0.169; N 0.530 -1.527 -0.574; C -0.239 -2.176 -1.630; H 2.244 -1.828 0.624; H 2.351 -2.503 -1.024; H 1.348 -3.313 0.207; H -0.622 -3.157 -1.294; H -1.096 -1.546 -1.911; H 0.382 -2.344 -2.528", "run_times": ["ωB97X-D3(BJ) relaxations of a neutral species, with its vibrations, and its single points in four functionals and with spin–orbit coupling, and its ions at that structure, its Hartree–Fock orbitals and its dipole in small fields, in PySCF (17 atoms): 466 s on 8 vCPUs (AMD EPYC).", "ωB97X-D3(BJ) single points of a neutral and its cation, with the neutral's Hartree–Fock orbitals and G0W0 levels, in PySCF (17 atoms): 87 s on 4 vCPUs (Intel Xeon)."]}